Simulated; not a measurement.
{"formula": "CaO", "space_group": "Pm-3m", "property": "band gap under pressure", "method": {"name": "r²SCAN, from cells of slightly less and more volume with the shape and atoms relaxed, at 0 K", "program": "dft", "known_error": "In our tests of r²SCAN on nine mostly stiff crystals without moments, the gap's dE/d ln V was on average 1.0 eV from the measured one and its dE/dP 7 meV per GPa, though a soft crystal's error per GPa can be many times that."}, "notes": ["The remaining notes are on the crystal's structure and ground state.", "The gap in r²SCAN is typically 20 to 30% too narrow, by our tests."], "caution": "Some of these results are doubtful; see the notes after them.", "structure": {"cell": {"a": 2.903}, "sites": [["Ca", "1a", 0, 0, 0], ["O", "1b", 0.5, 0.5, 0.5]], "relaxed_in": "r²SCAN", "starting_structure": "a calculated one from the Materials Cloud three-dimensional crystals database, as copied in the data set Massive Atomic Diversity"}, "values": {"gap_slope_with_pressure_meV_per_GPa": -2.0, "gap_slope_with_log_volume_eV": 0.24, "least_direct_gap_slope_with_log_volume_eV": 0.42, "hydrostatic_bulk_modulus_GPa": 122}, "measured": ["Measured: bulk modulus 130 GPa (B2, 298 K, high-pressure phase, extrapolated to zero pressure, X-ray compression)."], "ground_state": {"method": "r²SCAN", "program": "dft", "energy_above_hull_meV_per_atom": 477, "band_gap_eV": 3.28, "magnetic_order": "none"}, "notes_on_the_results": {"notes": ["With 2% less and more volume (steps of 0.02 in ln V), and the shape and atoms relaxed, the pressure changes by +2.54 and −2.33 GPa, which is a bulk modulus of 122 GPa.", "The r²SCAN gap changes by −6 meV when squeezed and by +4 meV when stretched, so dE/d ln V is 0.24 eV and dE/dP is −2.0 meV per GPa.", "The least direct gap changes by −9 meV when squeezed and by +7 meV when stretched, so its dE/d ln V is 0.42 eV and its dE/dP is −3.4 meV per GPa.", "In this method a strain lowers the structure's energy, so it is mechanically unstable, and these results are for it with its symmetry kept.", "A slope of under 1 eV in the volume is within the method's error, so even its sign is unsure.", "The remaining notes are on the crystal's structure and ground state.", "The crystal lies 477 meV per atom above another structure of this formula, a measured one (COD 9006712) in space group Fm-3m."]}, "run_times": {"this_property": ["r²SCAN relaxation in a fixed cell, 3 runs (2 atoms, 1,458 k-points, 1 step): 4 to 5 s each on 4 vCPUs (AMD EPYC), summing to 13 s.", "r²SCAN single point with band energies, 3 runs (2 atoms, 500 k-points, bands at 49 k-points): 3 to 5 s each on 4 vCPUs (AMD EPYC), summing to 13 s.", "Together these used 1.7 vCPU-minutes."]}}